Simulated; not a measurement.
{"material": "amorphous Hf₂Si₂O₅N₂", "defect": "C in place of O", "method": "These results are calculated by density functional theory, in the hybrid HSE06 unless a key names another functional. The film is modelled by 6 periodic cells, with no surface, which were chosen from 12 for a low energy, a wide gap and few dangling bonds. First the learned potential PET-MAD-S 1.6 quenched them from the melt at about 70 K/ps, with springs to keep hot anions from pairing. r²SCAN then aged each by keeping whichever of over 100 local disturbances lowered it, and r²SCAN+rVV10 relaxed it to zero stress. Plain r²SCAN then relaxed its atoms once more. Each site is a random O atom of a cell. The film only relaxes about the defect, and isn't melted or annealed with it, so an impurity that was there during growth may be bonded otherwise. Our plane-wave PAW DFT code relaxed each charge at fixed volume and spin, first in r²SCAN (500 eV) from distorted starts and from the neighbouring charges' structures, and then in HSE06 (450 eV) from the best of those, at Γ. Spin–orbit coupling and zero-point motion are left out. Charged cells have Kumagai and Oba's correction, and vertical levels that of Gake et al., both in our own code, with the film's dielectric constants from perturbation theory in r²SCAN, at Γ in one to three of its cells.", "known_error": "In our tests, mostly on vacancies, H and main-group guests in oxides and nitrides, a site's thermodynamic level in HSE06 moved by 0.05 eV in VASP at the same structures (root mean square), by 0.2 in a cell four times as large, and by 0.2 with 60% more starts, which moved a mean of six sites by 0.1. Most hardly moved, and a few by 1 eV or more. Those starts moved HSE06's vertical levels by 0.4 eV, and formation energies in both HSE06 and r²SCAN by 0.2, apart from two sites in Si₃N₄. Where we compared them, HSE06's gaps of such cells lay from about 1.5 eV under measured ones (SiO₂ and AlN) to about 1 over (Nb₂O₅), so whether a level near an edge is in a real film's gap isn't settled.", "check_against_measurements": "We found no measured level of an identified defect in an amorphous nitride. In HSE06, eleven vertical levels in amorphous oxides were 0.9 eV from measured absorption, photoemission and detrapping energies (root mean square), which misses our bar of 0.6, though an absorption also has the attraction that these leave out. The error in a change was 1.2 eV, against 2.1 for predicting none. HSE06's thermodynamic levels in two silicate glasses failed against redox potentials in melts: under 80% of pairs were in order, and changes were worse than predicting none. A melt compensates each charge and these cells don't, and the errors follow the defect's charge, by about 1 eV for each unit.", "definitions": "A level is the Fermi level at which two relaxed charges are equal in energy, whatever barrier lies between them. A vertical level keeps the atoms of its first charge, and has no attraction between electron and hole. Each method's edges are its own highest filled and lowest empty levels of the same cell with nothing added. They can be tail states, and they and the film's own traps can lie on the miscoordinated atoms that a fast quench leaves. U is the level at which a charge gains an electron less that at which it loses one. It is given only at sites where every carrier is on or beside the defect, so its mean needn't be the difference of the mean levels. A carrier counts as spread if under about half of it lies in a sphere of 15 atoms' volume. So small a cell can't hold a shallow, hydrogen-like state. A state with no unpaired electron is spin-restricted. Each method has its own state of each charge, which is the lowest that it found, except that one with a spread carrier has to be 0.7 eV lower to count, and one with a carrier trapped elsewhere 0.5 eV. Charges that weren't tried can be lower, as the film itself can trap further carriers. A bond is any contact within 0.45 Å of the covalent radii's sum that no third atom bridges at over 80°. Formation energies have the Fermi level at the method's own valence edge, and exchange atoms with graphite and O₂ molecules. They leave out what the glass itself gained, where undoing the defect shows a gain. An atom's spin or share is that in its Voronoi cell.", "charges_tried": ["+2", "+1", "0", "−1", "−2"], "site": "4 of 6", "place_angstrom": [6.83, 10.48, 4.31], "bonds_of_the_O_that_was_there_in_r2scan": "Si at 1.65, Hf at 2.06, Hf at 2.16 Å", "the_host_cells_atoms_by_number_of_bonds_in_r2scan": {"Hf": {"5": 7, "6": 10, "7": 2, "9": 1}, "N": {"3": 12, "4": 8}, "O": {"2": 21, "3": 29}, "Si": {"4": 19, "5": 1}}, "structure_before_relaxing_made_from_the_r2scan_host": {"lattice_angstrom": [[10.876, -0.064, -0.208], [-0.064, 11.077, -0.252], [-0.207, -0.256, 11.695]], "positions_angstrom": {"Hf1": [4.78, 10.76, 4.33], "Hf2": [4.6, 4.97, 7.13], "Hf3": [8.33, 6.34, 6.22], "Hf4": [5.16, 3.08, 9.85], "Hf5": [0.09, 10.51, 6.63], "Hf6": [8.18, 7.62, 2.85], "Hf7": [7.34, 10.61, 2.22], "Hf8": [6.65, -0.38, 10.93], "Hf9": [1.3, 1.28, 0.93], "Hf10": [2.22, 3.99, 10.44], "Hf11": [4.92, 8.63, 1.07], "Hf12": [3.78, 6.69, 9.64], "Hf13": [10.32, 2.46, 8.62], "Hf14": [0.69, 7.73, 10.58], "Hf15": [10.52, 0.1, 3.29], "Hf16": [7.01, 2.77, 0.82], "Hf17": [1.5, 6.82, 6.31], "Hf18": [8.03, 11.08, 7.68], "Hf19": [4.77, 5.28, 1.6], "Hf20": [4.99, 7.99, 6.64], "N21": [1.23, 8.74, 6.93], "N22": [5.94, 4.15, 11.49], "N23": [5.22, 6.91, -0.14], "N24": [10.38, 5.94, 6.03], "N25": [1.42, 2.44, 9.31], "N26": [2.34, 0.2, 10.92], "N27": [2.92, 3.88, 3.04], "N28": [2.6, 6.42, 4.58], "N29": [2.5, 8.68, 9.62], "N30": [9.64, 3.83, 10.02], "N31": [3.97, 4.68, 9.17], "N32": [8.99, 10.16, 6.06], "N33": [3.35, 6.75, 7.4], "N34": [7.63, 6.15, 10.36], "N35": [4.21, 8.77, 4.86], "N36": [0.73, 7.76, 0.91], "N37": [2.93, 9.2, 0.6], "N38": [7.1, 5.98, 1.68], "N39": [9.95, 5.52, 0.33], "N40": [0.99, 3.45, 0.55], "O41": [4.41, 1.54, 3.95], "O42": [8.0, 5.79, 4.16], "O43": [3.06, 1.56, 1.74], "O44": [8.05, 7.36, 7.91], "O45": [10.43, 0.84, 11.08], "O46": [8.97, 2.98, 0.71], "O47": [1.92, 6.05, 10.22], "O48": [5.91, 6.26, 6.28], "O49": [10.16, 6.56, 9.58], "O50": [2.95, 5.06, 0.72], "O51": [0.26, 1.72, 2.59], "O52": [1.83, -0.13, 8.32], "O53": [3.73, 4.13, 5.65], "O54": [3.91, 1.2, 8.81], "O55": [4.19, 7.27, 2.45], "O56": [6.6, 0.81, 1.16], "O57": [8.64, 1.17, 3.49], "O58": [5.48, 5.11, 3.51], "O59": [5.2, 10.19, 2.43], "O60": [0.64, 0.15, 5.17], "O61": [4.99, 0.52, 6.43], "O62": [2.11, 8.69, 3.16], "O63": [3.95, 9.69, 7.68], "O64": [9.67, 3.47, 4.57], "O65": [7.55, 3.47, 2.97], "O66": [4.72, 9.78, 11.01], "O67": [9.97, 7.06, 2.67], "O68": [0.77, 10.41, 1.72], "O69": [10.16, 0.51, 8.09], "O70": [6.14, -0.03, 8.81], "O71": [5.58, 7.3, 8.75], "O72": [7.81, 8.03, 4.84], "O73": [7.32, 2.53, 5.41], "O74": [7.0, 8.71, 1.55], "O75": [5.14, 3.16, 1.84], "O76": [10.6, 3.35, 6.96], "O77": [6.58, 9.43, 6.66], "O78": [10.43, 9.32, 10.37], "O79": [1.26, 4.31, 5.27], "O80": [3.6, 2.69, 10.92], "O81": [8.03, 4.54, 6.93], "O82": [9.02, 9.62, 2.91], "O83": [6.49, 1.7, 10.66], "O84": [7.12, 8.82, 10.09], "O85": [5.87, 3.34, 7.69], "O86": [8.47, -0.17, 9.84], "O87": [0.91, 5.44, 2.44], "O88": [8.6, 10.68, 0.28], "O89": [8.11, 2.01, 7.83], "Si90": [10.18, 3.81, 0.02], "Si91": [-0.07, 6.49, 1.67], "Si92": [9.51, 10.56, 10.77], "Si93": [2.67, 4.69, 4.55], "Si94": [1.86, 4.35, 1.74], "Si95": [8.36, 2.63, 4.15], "Si96": [4.78, 0.11, 7.95], "Si97": [7.03, 5.05, 3.13], "Si98": [7.62, 9.53, 5.4], "Si99": [3.04, 9.82, 10.88], "Si100": [2.33, 9.36, 8.07], "Si101": [9.25, 5.5, 10.38], "Si102": [1.62, 9.0, 1.64], "Si103": [3.32, 7.76, 3.81], "Si104": [7.16, 7.45, 9.27], "Si105": [10.62, 4.28, 5.64], "Si106": [7.31, 3.11, 6.94], "Si107": [6.72, 6.01, -0.08], "Si108": [2.34, 1.04, 9.47], "Si109": [3.94, 2.45, 2.72], "C110": [6.83, 10.48, 4.31]}}, "gap_in_hse06_ev": 4.31, "gap_in_r2scan_ev": 3.32, "levels": [{"charges": "+2/+1", "above_valence_edge_in_hse06_ev": 1.5, "below_conduction_edge_in_hse06_ev": 2.81, "above_valence_edge_in_r2scan_ev": 0.74}, {"charges": "+1/0", "above_valence_edge_in_hse06_ev": 1.78, "below_conduction_edge_in_hse06_ev": 2.53, "above_valence_edge_in_r2scan_ev": 1.11}, {"charges": "0/−1", "above_valence_edge_in_hse06_ev": 1.96, "below_conduction_edge_in_hse06_ev": 2.35, "above_valence_edge_in_r2scan_ev": 1.14}, {"charges": "−1/−2", "above_valence_edge_in_hse06_ev": 2.55, "below_conduction_edge_in_hse06_ev": 1.76, "above_valence_edge_in_r2scan_ev": 1.91}], "vertical_levels": [{"from_charge": "+2", "to_charge": "+1", "above_valence_edge_in_hse06_ev": 2.76, "below_conduction_edge_in_hse06_ev": 1.55}, {"from_charge": "+1", "to_charge": "+2", "above_valence_edge_in_hse06_ev": 0.1, "below_conduction_edge_in_hse06_ev": 4.22}, {"from_charge": "+1", "to_charge": "0", "above_valence_edge_in_hse06_ev": 3.41, "below_conduction_edge_in_hse06_ev": 0.9}, {"from_charge": "0", "to_charge": "+1", "above_valence_edge_in_hse06_ev": -0.06, "below_conduction_edge_in_hse06_ev": 4.37, "notes_on_hse06": ["Here it lies within the valence band."]}, {"from_charge": "−1", "to_charge": "0", "above_valence_edge_in_hse06_ev": 0.29, "below_conduction_edge_in_hse06_ev": 4.02}, {"from_charge": "−1", "to_charge": "−2", "above_valence_edge_in_hse06_ev": 3.48, "below_conduction_edge_in_hse06_ev": 0.83}, {"from_charge": "−2", "to_charge": "−1", "above_valence_edge_in_hse06_ev": 1.59, "below_conduction_edge_in_hse06_ev": 2.72}], "u_by_charge_in_hse06_ev": {"+1": 0.28, "0": 0.18, "−1": 0.6}, "states_in_hse06": [{"charge": "+2", "unpaired_electrons": 0, "carriers": "on or beside the defect", "lowest_of_the_charges_tried_at_fermi_levels": "below 1.50 eV", "formation_energy_in_r2scan_ev": 6.4, "correction_included_in_hse06_ev": 0.52, "bonds_of_the_added_C": "O at 1.28, Si at 1.90, Hf at 2.28 Å", "new_bonds_between_anions": ["O77–C110 at 1.28 Å"], "unpaired_electrons_tried_in_either_method": [0, 2], "starts": {"HSE06": 2, "r²SCAN": 16}, "largest_force_ev_per_angstrom": 0.038, "relaxed_positions_of_atoms_that_moved_over_0.15_angstrom": {"Hf5": [0.37, 10.64, 6.74], "Hf6": [8.13, 7.34, 2.82], "Hf7": [7.51, 10.6, 2.03], "Hf15": [10.7, 0.24, 3.38], "Hf18": [8.22, 11.03, 7.66], "N21": [1.31, 8.79, 7.09], "N27": [2.99, 4.0, 2.97], "N29": [2.55, 8.68, 9.77], "N32": [9.3, 10.05, 6.15], "N36": [0.81, 7.85, 0.8], "N37": [3.09, 9.35, 0.83], "N38": [7.04, 5.82, 1.68], "O51": [0.33, 1.83, 2.67], "O52": [1.98, -0.07, 8.47], "O53": [3.56, 4.13, 5.69], "O54": [4.06, 1.17, 8.89], "O59": [5.57, 10.2, 2.61], "O60": [0.85, 0.24, 5.22], "O61": [4.77, 0.52, 6.43], "O65": [7.49, 3.34, 2.98], "O67": [9.98, 7.18, 2.52], "O70": [6.26, -0.1, 8.66], "O72": [8.1, 7.93, 4.84], "O74": [7.15, 8.62, 1.6], "O77": [6.52, 9.59, 6.36], "O79": [1.14, 4.18, 4.96], "O80": [3.46, 2.53, 10.72], "O82": [9.0, 9.7, 3.33], "O87": [0.99, 5.57, 2.34], "O88": [8.7, 10.54, 0.33], "Si91": [-0.01, 6.59, 1.56], "Si97": [6.95, 4.89, 3.16], "Si98": [8.44, 9.51, 4.88], "Si99": [3.09, 9.84, 11.03], "Si100": [2.41, 9.42, 8.24], "Si108": [2.53, 1.21, 9.7], "C110": [6.64, 10.07, 5.18]}}, {"charge": "+1", "unpaired_electrons": 1, "carriers": "on or beside the defect", "lowest_of_the_charges_tried_at_fermi_levels": "above 1.50 eV and below 1.78 eV", "formation_energy_in_r2scan_ev": 7.14, "correction_included_in_hse06_ev": 0.12, "bonds_of_the_added_C": "O at 1.41, Si at 1.83, Hf at 2.22 Å", "new_bonds_between_anions": ["O77–C110 at 1.41 Å"], "atoms_with_most_spin": [{"atom": "C110", "spin": 0.65}, {"atom": "O77", "spin": 0.14, "from_the_added_atom_angstrom": 1.4, "bonds": "C at 1.41, Hf at 2.21, Hf at 2.39 Å"}], "other_minima": [{"uncorrected_energy_over_this_in_hse06_ev": 0.26, "unpaired_electrons": 1}], "unpaired_electrons_tried_in_either_method": [1, 3], "starts": {"HSE06": 2, "r²SCAN": 21}, "largest_force_ev_per_angstrom": 0.007, "relaxed_positions_of_atoms_that_moved_over_0.15_angstrom": {"Hf5": [0.31, 10.56, 6.71], "Hf6": [8.12, 7.38, 2.84], "Hf7": [7.46, 10.62, 2.05], "Hf15": [10.65, 0.21, 3.36], "Hf18": [8.13, 10.97, 7.56], "N21": [1.33, 8.74, 7.07], "N29": [2.54, 8.66, 9.77], "N32": [9.31, 9.87, 6.2], "N37": [3.07, 9.34, 0.82], "O52": [1.93, -0.14, 8.46], "O54": [3.98, 1.16, 8.96], "O59": [5.55, 10.2, 2.6], "O60": [0.77, 0.21, 5.21], "O61": [4.63, 0.55, 6.48], "O63": [4.02, 9.63, 7.81], "O67": [9.96, 7.2, 2.53], "O72": [8.01, 7.92, 4.83], "O74": [7.15, 8.65, 1.57], "O77": [6.51, 9.6, 6.46], "O79": [1.2, 4.2, 5.08], "O82": [8.95, 9.7, 3.35], "Si97": [6.96, 4.91, 3.16], "Si98": [8.35, 9.52, 4.92], "Si100": [2.41, 9.34, 8.21], "Si108": [2.4, 1.08, 9.61], "C110": [6.72, 10.28, 5.25]}}, {"charge": "0", "unpaired_electrons": 0, "carriers": "on or beside the defect", "lowest_of_the_charges_tried_at_fermi_levels": "above 1.78 eV and below 1.96 eV", "formation_energy_in_r2scan_ev": 8.25, "bonds_of_the_added_C": "O at 1.55, Si at 1.84, Hf at 2.09, Hf at 2.12 Å", "new_bonds_between_anions": ["O59–C110 at 1.55 Å"], "other_minima": [{"uncorrected_energy_over_this_in_hse06_ev": 0.15, "unpaired_electrons": 0}, {"uncorrected_energy_over_this_in_hse06_ev": 0.6, "unpaired_electrons": 2}], "unpaired_electrons_tried_in_either_method": [0, 2], "starts": {"HSE06": 3, "r²SCAN": 23}, "largest_force_ev_per_angstrom": 0.034, "relaxed_positions_of_atoms_that_moved_over_0.15_angstrom": {"Hf1": [4.53, 10.85, 4.49], "Hf7": [7.54, 10.69, 2.16], "Hf11": [5.06, 8.57, 1.13], "N32": [8.89, 10.23, 5.9], "N35": [4.09, 8.76, 4.97], "N37": [3.11, 9.29, 0.76], "O41": [4.2, 1.52, 3.92], "O43": [3.03, 1.68, 1.65], "O45": [10.46, 0.91, 10.91], "O59": [5.56, 9.92, 2.91], "O74": [7.12, 8.77, 1.45], "O82": [9.17, 9.66, 2.83], "O88": [8.68, 10.81, 0.17], "Si92": [9.54, 10.62, 10.62], "Si98": [7.48, 9.53, 5.27], "C110": [6.52, 10.46, 4.01]}}, {"charge": "−1", "unpaired_electrons": 1, "carriers": "on or beside the defect", "lowest_of_the_charges_tried_at_fermi_levels": "above 1.96 eV and below 2.55 eV", "formation_energy_in_r2scan_ev": 9.39, "correction_included_in_hse06_ev": 0.14, "bonds_of_the_added_C": "Si at 1.77, Hf at 2.09, Hf at 2.14 Å", "atoms_with_most_spin": [{"atom": "C110", "spin": 0.72}], "unpaired_electrons_tried_in_either_method": [1], "starts": {"HSE06": 1, "r²SCAN": 16}, "largest_force_ev_per_angstrom": 0.013, "relaxed_positions_of_atoms_that_moved_over_0.15_angstrom": {"O61": [4.79, 0.52, 6.44], "C110": [6.78, 10.64, 4.33]}}, {"charge": "−2", "unpaired_electrons": 0, "lowest_of_the_charges_tried_at_fermi_levels": "above 2.55 eV", "formation_energy_in_r2scan_ev": 11.3, "correction_included_in_hse06_ev": 0.6, "bonds_of_the_added_C": "Si at 1.72, Hf at 2.03, Hf at 2.07 Å", "unpaired_electrons_tried_in_either_method": [0], "starts": {"HSE06": 1, "r²SCAN": 7}, "largest_force_ev_per_angstrom": 0.044, "relaxed_positions_of_atoms_that_moved_over_0.15_angstrom": {"Hf7": [7.22, 10.64, 2.4], "N32": [9.02, 9.93, 6.16], "O59": [5.03, 10.19, 2.37], "O61": [4.63, 0.53, 6.45], "O77": [6.6, 9.32, 6.76], "O88": [8.65, 10.7, 0.13], "C110": [6.76, 10.72, 4.42]}}]}